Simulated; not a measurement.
{"formula": "Mg2PtSi", "space_group": "P6_3/mmc", "property": "Seebeck coefficient against doping and temperature", "of": {"carriers": "electrons"}, "method": {"name": "Boltzmann equation at a constant relaxation time, on HSE06's bands with spin–orbit coupling, as our own script fitted them to its levels and r²SCAN's", "program": "The DFT code and BoltzTraP2 26.3.1", "known_error": "In our tests on five undoped semimetals at 300 K, it had the wrong sign in two, and missed the measured coefficients by 8 to 79 μV/K, while it gave another, Fe₂VAl, a false gap of about 1 eV. In later tests with the DFT code on ScAs and WSi₂, whose bands overlap by over 1 eV, it had the right signs, and missed their small coefficients by up to 7 μV/K. Our only test on a doped crystal whose bands overlap by over 0.1 eV in r²SCAN was Cu₃SbSe₄, which is really a semiconductor, and there it missed measured coefficients by up to 370 μV/K."}, "notes": ["Each mass is that of one parabolic band with as many electrons and the same conductivity or Seebeck coefficient. Those are of the electrons alone, and count the undoped crystal's own among them.", "The values without an axis are for grains of all orientations side by side.", "While one sign of carrier conducts, the coefficient depends on how the relaxation time changes with energy, and not on its length. The second set of values has scattering in proportion to the density of states, which in doped crystals missed measurements by more, nearly always falling short, and sometimes had the wrong sign. Among undoped semimetals it had the measured sign in CoSi, NbP, NbAs, TaAs and ScAs, but on r²SCAN's bands not in Fe₂VAl.", "Doping only moves the Fermi level in the static crystal's bands, which is crude at 10²¹ per cm³. Phonon drag and polarons are left out, and whether the crystal can be so doped or so heated isn't calculated."], "caution": "Some of these results are doubtful; see the notes after them.", "structure": {"cell": {"a": 4.274, "c": 8.521}, "sites": [["Mg", "4f", "1/3", "2/3", 0.5848], ["Pt", "2c", "1/3", "2/3", 0.25], ["Si", "2b", 0, 0, 0.25]], "relaxed_in": "r²SCAN", "starting_structure": "a measured one from the Crystallography Open Database"}, "values": {"net_doping_per_cm3": [1e+18, 1e+19, 1e+20, 1e+21], "seebeck_coefficient_microvolt_per_K": {"300 K": [1, 1, 1, 1], "600 K": [2, 2, 2, 1], "900 K": [3, 3, 3, 1]}, "seebeck_coefficient_with_scattering_by_density_of_states_microvolt_per_K": {"300 K": [10, 10, 10, 15], "600 K": [20, 20, 20, 28], "900 K": [28, 28, 29, 34]}, "seebeck_coefficient_by_axis_microvolt_per_K": {"a": {"300 K": [3, 3, 3, 3], "600 K": [5, 5, 5, 5], "900 K": [7, 7, 7, 7]}, "c": {"300 K": [-16, -15, -15, -18], "600 K": [-36, -36, -37, -45], "900 K": [-61, -62, -62, -69]}}, "conductivity_over_relaxation_time_1e18_per_ohm_m_s": {"300 K": [410, 410, 400, 400], "600 K": [410, 410, 410, 400], "900 K": [410, 410, 410, 400]}, "conductivity_over_relaxation_time_by_axis_1e18_per_ohm_m_s": {"a": {"300 K": [570, 570, 570, 550], "600 K": [570, 570, 570, 550], "900 K": [570, 570, 570, 550]}, "c": {"300 K": [80, 80, 81, 97], "600 K": [80, 81, 82, 100], "900 K": [84, 84, 86, 110]}}, "undoped_seebeck_coefficient_microvolt_per_K": {"300 K": 1, "600 K": 2, "900 K": 3}, "undoped_seebeck_coefficient_with_scattering_by_density_of_states_microvolt_per_K": {"300 K": 10, "600 K": 20, "900 K": 28}, "undoped_seebeck_coefficient_by_axis_microvolt_per_K": {"a": {"300 K": 3, "600 K": 5, "900 K": 7}, "c": {"300 K": -16, "600 K": -36, "900 K": -61}}, "undoped_conductivity_over_relaxation_time_1e18_per_ohm_m_s": {"300 K": 410, "600 K": 410, "900 K": 410}, "undoped_conductivity_over_relaxation_time_by_axis_1e18_per_ohm_m_s": {"a": {"300 K": 570, "600 K": 570, "900 K": 570}, "c": {"300 K": 80, "600 K": 80, "900 K": 84}}, "undoped_carriers_of_each_sign_per_cm3": {"300 K": 2.9e+21, "600 K": 2.9e+21, "900 K": 3e+21}, "fermi_level_above_the_conduction_band_bottom_eV": {"300 K": [1.23, 1.23, 1.24, 1.32], "600 K": [1.22, 1.22, 1.23, 1.31], "900 K": [1.21, 1.21, 1.22, 1.3]}, "conductivity_mass_in_electron_masses": {"300 K": [0.53, 0.53, 0.54, 0.59], "600 K": [0.54, 0.54, 0.54, 0.59], "900 K": [0.54, 0.54, 0.55, 0.59]}, "seebeck_mass_in_electron_masses": {"300 K": [0.49, 0.49, 0.49, 0.6], "600 K": [0.55, 0.56, 0.57, 0.73], "900 K": [0.62, 0.62, 0.64, 0.8]}, "overlap_of_these_bands_eV": 2.4}, "ground_state": {"method": "r²SCAN", "program": "dft", "energy_above_hull_meV_per_atom": 0, "magnetic_order": "none"}, "notes_on_the_results": {"notes": ["The bands are r²SCAN's, corrected by a fit to HSE06's own levels at 73 k-points. Near the edges the fit misses a point that is left out of it by about 8 meV, on average.", "The bands have an overlap of 2.40 eV, against an overlap of 2.22 eV in r²SCAN with spin–orbit coupling. A narrow gap or an overlap can change much with the method, and these results with it. HSE06 was made self-consistent on a thin k-mesh, which can widen a narrow gap by about 0.05 eV.", "Within 0.3 eV of their bottom, the conduction bands have minima at K (2 valleys). Near the valence band's top the fit misses one of HSE06's own levels by 49 meV. Valleys with a barrier of under 15 meV between them count as one.", "BoltzTraP2 interpolated the bands from 713 k-points that symmetry leaves distinct, and misses further points in and around the overlap by about 5 meV.", "If the real crystal has a gap, even HSE06 may leave it too narrow or closed, since the structure was relaxed without one, which can move the bonds that set it.", "The undoped crystal's own electrons and holes change the coefficient by 10 μV/K or more up to 10²¹ per cm³ at 300 K, up to 10²¹ at 600 K and up to 10²¹ at 900 K, and the second set's often at heavier doping and lower temperature too. Those values, of which some even have their sign reversed, hang on the overlap, and on giving electrons and holes the same relaxation time.", "The undoped values hang on the overlap, and the coefficient above all on the assumption that electrons and holes have the same relaxation time.", "No doping that was calculated gives the coefficient the carriers' own sign, so they have no power factor."]}, "run_times": {"this_property": ["r²SCAN+SOC single point with band energies, 10 runs (8 atoms, 500 k-points): from 8 s (bands at 8 k-points) to 24 s (bands at 122 k-points) on 16 vCPUs (AMD EPYC), summing to 2.8 min.", "Gaussian-process model of a hybrid's correction to the bands, 4 runs: 1 to 2 s each on 4 vCPUs (Intel Xeon), summing to 5 s.", "HSE06+SOC single point with band energies, 3 runs (8 atoms, 32 k-points, light settings): from 3.4 min (bands at 20 k-points) to 5.1 min (bands at 25 k-points) on 16 vCPUs (AMD EPYC), summing to 12 min.", "BoltzTraP2, band interpolation and Boltzmann transport (8 atoms, 9 bands, 713 irreducible k-points): 50 s on 4 vCPUs (Intel Xeon).", "BoltzTraP2, band interpolation and search for valleys (8 atoms, 9 bands, 713 irreducible k-points): 39 s on 4 vCPUs (Intel Xeon).", "Together these used 4.1 vCPU-hours."]}}